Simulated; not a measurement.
{"formula": "Ba2Pd6SnB", "space_group": "R-3m", "property": "electric field gradients and quadrupole couplings", "method": {"name": "r²SCAN", "program": "our DFT code", "known_error": "In our tests on 74 crystals, 83 quadrupole couplings of various elements lay typically 10% from the measured ones, and within 25% four times in five, though small ones can be far off."}, "notes": ["The gradients are for atoms at rest. Vzz is the tensor's principal value of largest size. A coupling is the size of eQVzz/h, for the isotope's tabulated quadrupole moment Q (Stone, IAEA, INDC(NDS)-0833, 2021).", "Spin–orbit coupling is left out, which can move the gradients at and beside Sn. In our tests it moved some heavy elements' by next to nothing, and Bi's in Bi₂Se₃ by over half.", "The gradient at Pd is what is left of large parts that cancel. In our repeats of gradients over 0.3 × 10²¹ V/m² that passed our other checks, our DFT code's and VASP's sizes differed by over a quarter at 3 of 36 sites of Pd and 12 of 55 of Pt."], "caution": "Some of these results are doubtful; see the notes after them.", "structure": {"cell": {"a": 6.068, "c": 19.337}, "sites": [["Ba", "6c", 0, 0, 0.2758], ["Pd", "18h", 0.1577, 0.8423, 0.1116], ["Sn", "3a", 0, 0, 0], ["B", "3b", 0, 0, 0.5]], "relaxed_in": "r²SCAN", "starting_structure": "a calculated one from the Alexandria database"}, "values": {"sites": {"Ba": {"Vzz_1e21_V_per_m2": -0.44, "asymmetry": 0.0, "isotope": "137Ba", "quadrupole_coupling_size_MHz": 2.53, "highest_NQR_line_MHz": 1.27}, "Pd": {"Vzz_1e21_V_per_m2": -5.81, "asymmetry": 0.47, "isotope": "105Pd", "quadrupole_coupling_size_MHz": 92.8, "highest_NQR_line_MHz": 26.7}, "Sn": {"Vzz_1e21_V_per_m2": -18.8, "asymmetry": 0.0}, "B": {"Vzz_1e21_V_per_m2": 0.21, "asymmetry": 0.0, "Vzz_axis": "along c", "isotope": "11B", "quadrupole_coupling_size_MHz": 0.204, "highest_NQR_line_MHz": 0.102}}}, "ground_state": {"method": "r²SCAN", "program": "our DFT code", "energy_above_hull_meV_per_atom": 38, "magnetic_order": "none"}, "notes_on_the_results": {"notes": ["By Löwdin's projections, B's p orbital along the axis of Vzz holds 0.85 electrons, and the two across it 0.85 each on average. These counts move charge from anions to cations, so they compare only between sites with like neighbours, and to about 0.03 electron. In our tests an imbalance of under 0.2 electron followed the gradient poorly.", "At Ba, Pd and Sn, a coarser mesh of k-points may change the gradient by up to a quarter, or by 0.04 × 10²¹ V/m² where it is small."]}, "run_times": {"this_property": ["Our DFT code, r²SCAN single point with electric field gradients, 2 runs (10 atoms): 15 s (11×11×11 k-mesh) and 20 s (1,960 k-points) on 16 vCPUs (AMD EPYC).", "Our DFT code, r²SCAN single point (10 atoms, 448 k-points): 28 s on 4 vCPUs (AMD EPYC).", "Together these used 11 vCPU-minutes."]}}